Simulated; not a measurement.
{"formula": "V2O3", "space_group": "R-3c", "property": "sound speeds, the Debye temperature, and rough estimates of the thermal conductivity", "method": {"name": "Christoffel's equation for sound, starting from the crystal as relaxed in revTPSS", "program": "VASP 6.6.1", "in_general": "The elastic constants, from strained cells in the ground state's own method, give the speeds and the Debye temperature. Cahill's model gives the conductivity of a glass, and Slack's formula a rough one for the crystal, with no scattering calculated and the anharmonicity guessed from Poisson's ratio. In our test on 51 measured crystals, with r²SCAN's elastic constants, Slack's was typically off by a factor of 2.6, either way. The ground state's own program gives the stresses. Our own scripts fit the elastic constants to them, and apply the published formulas.", "caveats": ["The ground state's runs didn't search the filling of the open d or f shell, so a state of lower energy, perhaps with a gap, may have been missed."]}, "structure": {"cell": {"a": 4.906, "c": 14.118}, "sites": [["V", "12c", 0, 0, 0.1567], ["O", "18e", 0.3174, 0, 0.25]], "relaxed_in": "revTPSS", "starting_structure": "a measured one from the Crystallography Open Database"}, "values": {"longitudinal_sound_speed_of_a_polycrystal_in_km/s": null, "shear_sound_speed_of_a_polycrystal_in_km/s": null, "Debye_mean_of_the_sound_speeds_in_km/s": null, "highest_sound_speed_in_any_direction_in_km/s": null, "lowest_sound_speed_in_any_direction_in_km/s": null, "acoustic_impedance_of_a_polycrystal_in_MRayl": null, "Debye_temperature_from_the_elastic_constants_in_K": null, "least_lattice_thermal_conductivity_at_300_K_by_Cahill's_model_in_W/(m_K)": null, "lattice_thermal_conductivity_at_300_K_by_Slack's_formula_in_W/(m_K)": null}, "notes_on_the_results": {"notes": ["Sound, from the elastic constants by VASP's revTPSS: not settled, since a strained cell's calculation failed."]}, "run_times": {"this_calculation": ["The learned potential PET-OMat, finite-difference Hessian to precondition DFT's relaxation, 7 runs (20 atoms): 10 to 12 s each on 4 vCPUs (AMD EPYC), summing to 79 s.", "VASP, revTPSS relaxation in a fixed cell for the elastic constants, 6 runs (20 atoms, 770 k-points, spin-polarised): from 71 min (4 steps) to 4.8 h (6 steps) on 32 vCPUs, summing to 17 h.", "VASP, revTPSS relaxation in a fixed cell for the elastic constants, unfinished (20 atoms, 770 k-points, spin-polarised): 10 h on 32 vCPUs (Intel Xeon).", "Together these used 852 vCPU-hours."]}}